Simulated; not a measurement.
{"material": "amorphous B₀.₉Si₀.₁O₁.₅₅ on 4H-SiC", "family": "amorphous insulators on GaN and silicon carbide", "design": {"channel": "4H-SiC", "host": "B", "guest": "Si", "share": 0.1, "nitrogen": 0}, "what": "one periodic stack of amorphous B₀.₉Si₀.₁O₁.₅₅ and 4H-SiC(0001), with two interfaces", "formula": "B42C120H24O85Si125", "method": "Quenched from the melt with the learned potential PET-MAD, and partly relaxed in r²SCAN with the channel's inner planes held. The barriers use this stack's line-up, HSE06 edges for the channel, and dielectric-dependent PBE0 edges for the vibrating glass. The channel is two mirrored halves, whose backs are capped with hydrogen and face each other across a gap.", "check_against_measurements": {"summary": "Barriers for holes were compared with 18 photoemission values from three groups, mostly of simple oxides on GaN. A change of insulator within one group's values was 0.63 eV off, against 1.03 eV for predicting no change, but among the metal oxides alone it was hardly better than predicting no change. Barriers for electrons failed the same check (1.6 eV off, no better than no change), and oxynitrides, the interface's own dipole and the other properties are unchecked.", "properties": {"barrier for holes": {"bar": "missed, with an error in a change of 0.63 eV, where 0.5 was allowed and predicting no change gives 1.03", "least_change_taken_as_resolved": "0.65 eV"}}, "failed": {"barrier for electrons": "an error in a change of 1.63 eV, against a bar of 0.50 and 1.60 for predicting no change"}}, "known_limit": "Against 12 measured cases on GaN and SiC, ten of this method's conduction edges were within about 0.8 eV, as often high as low. MgO's was about 3 eV too low, and that of an oxide of Al and Ti 1.5 eV too high. So a change in the barrier for electrons between insulators was no better than predicting none.", "caveats": ["By our own rule, a cell is partly crystallised if its cations' strongest Bragg peak is over half a perfect crystal's. Glassy ones have 0.15 to 0.4 of it, and some lie between.", "The hybrid's gaps of these glasses can miss those of real films by about 2 eV either way. Silica's is 9.9 eV against a measured 8.9 (Afanas'ev and Stesmans, 2000), and MgO's barriers on GaN are 2.3 eV for holes and 0.1 for electrons, against a measured 1.2 and 2.8 (Supardan and colleagues, 2019)."], "quench_ps": 13.8, "partly_crystallised": false, "strongest_bragg_peak_of_the_cations": 0.122, "barriers_ev": {"electrons": 3.92, "holes": 3.595}, "r2scan_gap_at_one_k_point_ev": 1.937, "largest_force_left_ev_angstrom": 0.25, "structure_from_learned_potential": {"lattice_angstrom": [[9.228, 5.328, 0.0], [-9.228, 5.328, 0.0], [0.0, 0.0, 47.626]], "sites_fractional": [["Si", 0.9972, 0.4981, 0.5732], ["Si", 0.1703, 0.8287, 0.5768], ["Si", 0.0048, 0.0051, 0.575], ["Si", 0.1629, 0.3282, 0.5746], ["Si", 0.3293, 0.6671, 0.5747], ["Si", 0.3323, 0.1666, 0.5763], ["Si", 0.4968, 0.5011, 0.5768], ["Si", 0.6669, 0.835, 0.5682], ["Si", 0.5058, 0.0091, 0.5767], ["Si", 0.6633, 0.3287, 0.5762], ["Si", 0.8325, 0.6645, 0.5758], ["Si", 0.8339, 0.1727, 0.5755], ["C", 0.1651, 0.6655, 0.5607], ["C", 0.3337, 0.9994, 0.5633], ["C", 0.1684, 0.1666, 0.5608], ["C", 0.331, 0.4996, 0.5631], ["C", 0.4998, 0.8357, 0.563], ["C", 0.4986, 0.3354, 0.5632], ["C", 0.6656, 0.6666, 0.5624], ["C", 0.8344, 0.0027, 0.5627], ["C", 0.6687, 0.1681, 0.5612], ["C", 0.8293, 0.4985, 0.562], ["C", 0.002, 0.8337, 0.5642], ["C", 1.0, 0.3327, 0.5611], ["Si", 0.1662, 0.6664, 0.522], ["Si", 0.3333, 0.0002, 0.5233], ["Si", 0.1676, 0.1667, 0.5221], ["Si", 0.3323, 0.4992, 0.5229], ["Si", 0.4994, 0.8342, 0.5221], ["Si", 0.4994, 0.3334, 0.5232], ["Si", 0.6662, 0.6656, 0.522], ["Si", 0.834, 0.0013, 0.5219], ["Si", 0.6671, 0.1675, 0.5224], ["Si", 0.8322, 0.4994, 0.5226], ["Si", 0.0013, 0.8334, 0.5233], ["Si", 0.9998, 0.3333, 0.5221], ["C", 0.1667, 0.5, 0.5094], ["C", 0.3333, 0.8333, 0.5094], ["C", 0.1667, 1.0, 0.5094], ["C", 0.3333, 0.3333, 0.5094], ["C", 0.5, 0.6667, 0.5094], ["C", 0.5, 0.1667, 0.5094], ["C", 0.6667, 0.5, 0.5094], ["C", 0.8333, 0.8333, 0.5094], ["C", 0.6667, 1.0, 0.5094], ["C", 0.8333, 0.3333, 0.5094], ["C", 0.0, 0.6667, 0.5094], ["C", 0.0, 0.1667, 0.5094], ["Si", 0.1667, 0.5, 0.4697], ["Si", 0.3333, 0.8333, 0.4697], ["Si", 0.1667, 1.0, 0.4697], ["Si", 0.3333, 0.3333, 0.4697], ["Si", 0.5, 0.6667, 0.4697], ["Si", 0.5, 0.1667, 0.4697], ["Si", 0.6667, 0.5, 0.4697], ["Si", 0.8333, 0.8333, 0.4697], ["Si", 0.6667, 1.0, 0.4697], ["Si", 0.8333, 0.3333, 0.4697], ["Si", 0.0, 0.6667, 0.4697], ["Si", 0.0, 0.1667, 0.4697], ["C", 0.1667, 0.6667, 0.4564], ["C", 0.3333, 0.0, 0.4564], ["C", 0.1667, 0.1667, 0.4564], ["C", 0.3333, 0.5, 0.4564], ["C", 0.5, 0.8333, 0.4564], ["C", 0.5, 0.3333, 0.4564], ["C", 0.6667, 0.6667, 0.4564], ["C", 0.8333, 0.0, 0.4564], ["C", 0.6667, 0.1667, 0.4564], ["C", 0.8333, 0.5, 0.4564], ["C", 0.0, 0.8333, 0.4564], ["C", 0.0, 0.3333, 0.4564], ["Si", 0.1667, 0.6667, 0.4168], ["Si", 0.3333, 0.0, 0.4168], ["Si", 0.1667, 0.1667, 0.4168], ["Si", 0.3333, 0.5, 0.4168], ["Si", 0.5, 0.8333, 0.4168], ["Si", 0.5, 0.3333, 0.4168], ["Si", 0.6667, 0.6667, 0.4168], ["Si", 0.8333, 0.0, 0.4168], ["Si", 0.6667, 0.1667, 0.4168], ["Si", 0.8333, 0.5, 0.4168], ["Si", 0.0, 0.8333, 0.4168], ["Si", 0.0, 0.3333, 0.4168], ["C", 1.0, 0.5, 0.4037], ["C", 0.1667, 0.8333, 0.4037], ["C", 0.0, 0.0, 0.4037], ["C", 0.1667, 0.3333, 0.4037], ["C", 0.3333, 0.6667, 0.4037], ["C", 0.3333, 0.1667, 0.4037], ["C", 0.5, 0.5, 0.4037], ["C", 0.6667, 0.8333, 0.4037], ["C", 0.5, 1.0, 0.4037], ["C", 0.6667, 0.3333, 0.4037], ["C", 0.8333, 0.6667, 0.4037], ["C", 0.8333, 0.1667, 0.4037], ["Si", 1.0, 0.5, 0.3639], ["Si", 0.1667, 0.8333, 0.3639], ["Si", 0.0, 0.0, 0.3639], ["Si", 0.1667, 0.3333, 0.3639], ["Si", 0.3333, 0.6667, 0.3639], ["Si", 0.3333, 0.1667, 0.3639], ["Si", 0.5, 0.5, 0.3639], ["Si", 0.6667, 0.8333, 0.3639], ["Si", 0.5, 1.0, 0.3639], ["Si", 0.6667, 0.3333, 0.3639], ["Si", 0.8333, 0.6667, 0.3639], ["Si", 0.8333, 0.1667, 0.3639], ["C", 0.1667, 0.6667, 0.3507], ["C", 0.3333, 0.0, 0.3507], ["C", 0.1667, 0.1667, 0.3507], ["C", 0.3333, 0.5, 0.3507], ["C", 0.5, 0.8333, 0.3507], ["C", 0.5, 0.3333, 0.3507], ["C", 0.6667, 0.6667, 0.3507], ["C", 0.8333, 0.0, 0.3507], ["C", 0.6667, 0.1667, 0.3507], ["C", 0.8333, 0.5, 0.3507], ["C", 0.0, 0.8333, 0.3507], ["C", 0.0, 0.3333, 0.3507], ["H", 0.1667, 0.6667, 0.3282], ["H", 0.3333, 0.0, 0.3282], ["H", 0.1667, 0.1667, 0.3282], ["H", 0.3333, 0.5, 0.3282], ["H", 0.5, 0.8333, 0.3282], ["H", 0.5, 0.3333, 0.3282], ["H", 0.6667, 0.6667, 0.3282], ["H", 0.8333, 0.0, 0.3282], ["H", 0.6667, 0.1667, 0.3282], ["H", 0.8333, 0.5, 0.3282], ["H", 0.0, 0.8333, 0.3282], ["H", 0.0, 0.3333, 0.3282], ["Si", 0.0071, 0.5087, 0.0002], ["Si", 0.1675, 0.8314, 0.9997], ["Si", 0.001, 0.0052, 0.9997], ["Si", 0.1649, 0.3335, 0.0001], ["Si", 0.3374, 0.6733, 0.0015], ["Si", 0.3342, 0.1676, 0.9992], ["Si", 0.4969, 0.5034, 0.9994], ["Si", 0.6648, 0.8357, 0.0008], ["Si", 0.5011, 0.9993, 0.0003], ["Si", 0.6689, 0.3417, 0.9997], ["Si", 0.835, 0.667, 0.9995], ["Si", 0.8367, 0.1702, 0.9995], ["C", 0.1704, 0.6703, 0.0145], ["C", 0.3339, 0.0006, 0.0123], ["C", 0.1687, 0.1685, 0.0134], ["C", 0.3309, 0.5014, 0.0127], ["C", 0.5022, 0.8366, 0.0156], ["C", 0.4996, 0.3365, 0.0125], ["C", 0.6675, 0.6681, 0.0122], ["C", 0.8332, 0.0018, 0.0133], ["C", 0.668, 0.171, 0.0111], ["C", 0.837, 0.5034, 0.0134], ["C", 0.0008, 0.8364, 0.0116], ["C", 0.0006, 0.3377, 0.0132], ["Si", 0.1674, 0.6673, 0.0534], ["Si", 0.3332, 0.9997, 0.0525], ["Si", 0.1672, 0.1669, 0.0528], ["Si", 0.3325, 0.4998, 0.0528], ["Si", 0.5003, 0.834, 0.0539], ["Si", 0.4996, 0.3339, 0.0525], ["Si", 0.6668, 0.6668, 0.0525], ["Si", 0.8332, 0.0003, 0.0528], ["Si", 0.6672, 0.1675, 0.0522], ["Si", 0.834, 0.5005, 0.0529], ["Si", 1.0, 0.834, 0.0523], ["Si", 0.0001, 0.3343, 0.0528], ["C", 0.1667, 0.5, 0.066], ["C", 0.3333, 0.8333, 0.066], ["C", 0.1667, 1.0, 0.066], ["C", 0.3333, 0.3333, 0.066], ["C", 0.5, 0.6667, 0.066], ["C", 0.5, 0.1667, 0.066], ["C", 0.6667, 0.5, 0.066], ["C", 0.8333, 0.8333, 0.066], ["C", 0.6667, 1.0, 0.066], ["C", 0.8333, 0.3333, 0.066], ["C", 0.0, 0.6667, 0.066], ["C", 0.0, 0.1667, 0.066], ["Si", 0.1667, 0.5, 0.1057], ["Si", 0.3333, 0.8333, 0.1057], ["Si", 0.1667, 1.0, 0.1057], ["Si", 0.3333, 0.3333, 0.1057], ["Si", 0.5, 0.6667, 0.1057], ["Si", 0.5, 0.1667, 0.1057], ["Si", 0.6667, 0.5, 0.1057], ["Si", 0.8333, 0.8333, 0.1057], ["Si", 0.6667, 1.0, 0.1057], ["Si", 0.8333, 0.3333, 0.1057], ["Si", 0.0, 0.6667, 0.1057], ["Si", 0.0, 0.1667, 0.1057], ["C", 0.1667, 0.6667, 0.119], ["C", 0.3333, 0.0, 0.119], ["C", 0.1667, 0.1667, 0.119], ["C", 0.3333, 0.5, 0.119], ["C", 0.5, 0.8333, 0.119], ["C", 0.5, 0.3333, 0.119], ["C", 0.6667, 0.6667, 0.119], ["C", 0.8333, 0.0, 0.119], ["C", 0.6667, 0.1667, 0.119], ["C", 0.8333, 0.5, 0.119], ["C", 0.0, 0.8333, 0.119], ["C", 0.0, 0.3333, 0.119], ["Si", 0.1667, 0.6667, 0.1586], ["Si", 0.3333, 0.0, 0.1586], ["Si", 0.1667, 0.1667, 0.1586], ["Si", 0.3333, 0.5, 0.1586], ["Si", 0.5, 0.8333, 0.1586], ["Si", 0.5, 0.3333, 0.1586], ["Si", 0.6667, 0.6667, 0.1586], ["Si", 0.8333, 0.0, 0.1586], ["Si", 0.6667, 0.1667, 0.1586], ["Si", 0.8333, 0.5, 0.1586], ["Si", 0.0, 0.8333, 0.1586], ["Si", 0.0, 0.3333, 0.1586], ["C", 1.0, 0.5, 0.1717], ["C", 0.1667, 0.8333, 0.1717], ["C", 0.0, 0.0, 0.1717], ["C", 0.1667, 0.3333, 0.1717], ["C", 0.3333, 0.6667, 0.1717], ["C", 0.3333, 0.1667, 0.1717], ["C", 0.5, 0.5, 0.1717], ["C", 0.6667, 0.8333, 0.1717], ["C", 0.5, 1.0, 0.1717], ["C", 0.6667, 0.3333, 0.1717], ["C", 0.8333, 0.6667, 0.1717], ["C", 0.8333, 0.1667, 0.1717], ["Si", 1.0, 0.5, 0.2115], ["Si", 0.1667, 0.8333, 0.2115], ["Si", 0.0, 0.0, 0.2115], ["Si", 0.1667, 0.3333, 0.2115], ["Si", 0.3333, 0.6667, 0.2115], ["Si", 0.3333, 0.1667, 0.2115], ["Si", 0.5, 0.5, 0.2115], ["Si", 0.6667, 0.8333, 0.2115], ["Si", 0.5, 1.0, 0.2115], ["Si", 0.6667, 0.3333, 0.2115], ["Si", 0.8333, 0.6667, 0.2115], ["Si", 0.8333, 0.1667, 0.2115], ["C", 0.1667, 0.6667, 0.2247], ["C", 0.3333, 0.0, 0.2247], ["C", 0.1667, 0.1667, 0.2247], ["C", 0.3333, 0.5, 0.2247], ["C", 0.5, 0.8333, 0.2247], ["C", 0.5, 0.3333, 0.2247], ["C", 0.6667, 0.6667, 0.2247], ["C", 0.8333, 0.0, 0.2247], ["C", 0.6667, 0.1667, 0.2247], ["C", 0.8333, 0.5, 0.2247], ["C", 0.0, 0.8333, 0.2247], ["C", 0.0, 0.3333, 0.2247], ["H", 0.1667, 0.6667, 0.2472], ["H", 0.3333, 0.0, 0.2472], ["H", 0.1667, 0.1667, 0.2472], ["H", 0.3333, 0.5, 0.2472], ["H", 0.5, 0.8333, 0.2472], ["H", 0.5, 0.3333, 0.2472], ["H", 0.6667, 0.6667, 0.2472], ["H", 0.8333, 0.0, 0.2472], ["H", 0.6667, 0.1667, 0.2472], ["H", 0.8333, 0.5, 0.2472], ["H", 0.0, 0.8333, 0.2472], ["H", 0.0, 0.3333, 0.2472], ["O", 0.1466, 0.6066, 0.6435], ["O", 0.9472, 0.8608, 0.7728], ["O", 0.8972, 0.8169, 0.6768], ["O", 0.3673, 0.7091, 0.9674], ["B", 0.1035, 0.6742, 0.9518], ["O", 0.6516, 0.3028, 0.6094], ["O", 0.8317, 0.4831, 0.9202], ["O", 0.5963, 0.4921, 0.7874], ["O", 0.5739, 0.162, 0.7055], ["O", 0.8742, 0.7902, 0.8615], ["O", 0.506, 0.9679, 0.9662], ["B", 0.4396, 0.0972, 0.7168], ["B", 0.0653, 0.9274, 0.7558], ["O", 0.4833, 0.8119, 0.8966], ["B", 0.143, 0.1359, 0.6668], ["O", 0.0509, 0.1603, 0.6503], ["B", 0.3504, 0.1679, 0.9368], ["B", 0.9813, 0.3231, 0.7053], ["O", 0.4246, 0.1008, 0.7455], ["B", 0.0024, 0.1716, 0.963], ["O", 0.4029, 0.3297, 0.7578], ["B", 0.542, 0.5745, 0.6372], ["O", 0.1224, 0.3519, 0.8114], ["O", 0.8735, 0.3133, 0.7906], ["B", 0.5152, 0.1352, 0.9078], ["O", 0.8732, 0.1347, 0.8278], ["O", 0.2318, 0.212, 0.8243], ["O", 0.4037, 0.7596, 0.6828], ["O", 0.1923, 0.3215, 0.8929], ["O", 0.0725, 0.4462, 0.9072], ["O", 0.471, 0.6304, 0.6516], ["O", 0.4953, 0.5198, 0.6105], ["O", 0.0102, 0.0348, 0.6085], ["O", 0.3403, 0.0783, 0.8441], ["O", 0.0009, 0.0408, 0.9656], ["O", 0.2989, 0.5758, 0.8847], ["O", 0.7403, 0.2089, 0.7495], ["B", 0.4147, 0.6663, 0.9009], ["B", 0.532, 0.4564, 0.8612], ["Si", 0.7419, 0.5085, 0.9451], ["O", 0.537, 0.4089, 0.8346], ["B", 0.7885, 0.193, 0.7746], ["O", 0.3196, 0.0201, 0.7009], ["O", 0.3569, 0.4336, 0.7975], ["B", 0.1874, 0.4456, 0.895], ["O", 0.754, 0.6262, 0.8246], ["O", 0.1233, 0.8951, 0.8649], ["O", 0.3216, 0.6852, 0.6084], ["O", 0.9023, 0.6302, 0.6524], ["B", 0.3608, 0.1716, 0.638], ["B", 0.0639, 0.5729, 0.9038], ["O", 0.1322, 0.3005, 0.966], ["O", 0.4796, 0.5099, 0.9658], ["O", 0.0991, 0.7802, 0.6816], ["O", 0.3872, 0.0801, 0.9221], ["B", 0.5004, 0.8356, 0.9641], ["B", 0.5035, 0.7221, 0.674], ["B", 0.9447, 0.9421, 0.6917], ["B", 0.8148, 0.0317, 0.8069], ["B", 0.2671, 0.9534, 0.8592], ["B", 0.4498, 0.9103, 0.8853], ["B", 0.1644, 0.4629, 0.7131], ["O", 0.6994, 0.1767, 0.6458], ["O", 0.548, 0.0522, 0.8915], ["O", 0.636, 0.5944, 0.8688], ["B", 0.522, 0.5568, 0.9387], ["O", 0.1574, 0.8047, 0.9658], ["O", 0.8144, 0.6582, 0.6092], ["O", 0.6312, 0.5417, 0.9278], ["O", 0.3373, 0.1597, 0.9653], ["O", 0.8462, 0.219, 0.7], ["B", 0.0268, 0.4849, 0.6339], ["O", 0.9678, 0.4236, 0.8406], ["O", 0.6348, 0.7818, 0.687], ["O", 0.0864, 0.0496, 0.6898], ["O", 0.016, 0.5876, 0.878], ["O", 0.8512, 0.1833, 0.6093], ["B", 0.9292, 0.882, 0.8005], ["B", 0.7053, 0.8988, 0.7046], ["B", 0.5854, 0.1649, 0.628], ["O", 0.1769, 0.7987, 0.6108], ["O", 0.3316, 0.8781, 0.8695], ["O", 0.0365, 0.4703, 0.7112], ["B", 0.317, 0.1482, 0.8222], ["O", 0.7567, 0.0566, 0.7833], ["B", 0.0072, 0.8587, 0.8484], ["O", 0.8351, 0.651, 0.965], ["O", 0.3798, 0.1463, 0.7972], ["O", 0.025, 0.8825, 0.8199], ["O", 0.0763, 0.8544, 0.7333], ["B", 0.6302, 0.5085, 0.8151], ["O", 0.6283, 0.8311, 0.9666], ["O", 0.4759, 0.163, 0.6449], ["O", 0.6577, 0.572, 0.6486], ["O", 0.1093, 0.3156, 0.708], ["O", 0.2827, 0.1891, 0.6589], ["O", 0.5253, 0.0308, 0.6098], ["B", 0.4521, 0.4199, 0.7805], ["Si", 0.9574, 0.305, 0.8185], ["B", 0.2162, 0.7019, 0.6219], ["O", 0.6389, 0.9644, 0.7173], ["B", 0.9271, 0.4582, 0.8647], ["O", 0.7939, 0.3615, 0.8758], ["B", 0.9681, 0.743, 0.6708], ["O", 0.8728, 0.1721, 0.9655], ["O", 0.2626, 0.7697, 0.7209], ["B", 0.0686, 0.1683, 0.6221], ["Si", 0.3419, 0.1598, 0.7647], ["O", 0.4528, 0.608, 0.9226], ["O", 0.4268, 0.3653, 0.8788], ["O", 0.6124, 0.2788, 0.911], ["O", 0.1446, 0.3007, 0.6086], ["B", 0.3167, 0.3162, 0.8976], ["B", 0.7478, 0.3722, 0.9018], ["O", 0.8209, 0.9078, 0.8086], ["B", 0.7883, 0.6152, 0.6368], ["O", 0.1178, 0.6804, 0.9235], ["B", 0.3245, 0.7054, 0.7067], ["O", 0.3222, 0.262, 0.9231], ["O", 0.3162, 0.1651, 0.61], ["Si", 0.7002, 0.1389, 0.7186], ["O", 0.9865, 0.4939, 0.6066], ["O", 0.8515, 0.9597, 0.7084], ["O", 0.9485, 0.3573, 0.6473], ["O", 0.1678, 0.0691, 0.7609], ["B", 0.8307, 0.2398, 0.6347], ["O", 0.6729, 0.3663, 0.9657], ["B", 0.2363, 0.3294, 0.811], ["O", 0.0307, 0.5415, 0.966], ["B", 0.7552, 0.6725, 0.8518], ["Si", 0.189, 0.8613, 0.7095], ["O", 0.3015, 0.5711, 0.7157]]}, "structure_after_r2scan": {"lattice_angstrom": [[9.228, 5.328, 0.0], [-9.228, 5.328, 0.0], [0.0, 0.0, 47.626]], "sites_fractional": [["Si", 0.9979, 0.498, 0.5736], ["Si", 0.1709, 0.829, 0.5767], ["Si", 0.005, 0.0054, 0.5755], ["Si", 0.164, 0.3294, 0.5743], ["Si", 0.3304, 0.6671, 0.5748], ["Si", 0.3315, 0.1642, 0.5764], ["Si", 0.4963, 0.5003, 0.5768], ["Si", 0.6672, 0.8344, 0.5687], ["Si", 0.5066, 0.0086, 0.5766], ["Si", 0.6633, 0.3283, 0.5762], ["Si", 0.8329, 0.6639, 0.5762], ["Si", 0.8344, 0.1724, 0.5756], ["C", 0.1654, 0.6652, 0.5609], ["C", 0.3343, 0.9989, 0.5632], ["C", 0.1689, 0.1663, 0.561], ["C", 0.3319, 0.5002, 0.5629], ["C", 0.5003, 0.8355, 0.5629], ["C", 0.4981, 0.3343, 0.5635], ["C", 0.6661, 0.6659, 0.5627], ["C", 0.8348, 0.0022, 0.5628], ["C", 0.6691, 0.1681, 0.5611], ["C", 0.8298, 0.4984, 0.5623], ["C", 0.0019, 0.8337, 0.5647], ["C", 0.0004, 0.3331, 0.5611], ["Si", 0.1662, 0.6662, 0.5222], ["Si", 0.3335, 0.0001, 0.5233], ["Si", 0.1677, 0.1664, 0.5223], ["Si", 0.3322, 0.4992, 0.5229], ["Si", 0.4996, 0.8341, 0.5222], ["Si", 0.499, 0.3331, 0.5234], ["Si", 0.6663, 0.6656, 0.5221], ["Si", 0.8339, 0.0011, 0.5221], ["Si", 0.6673, 0.1675, 0.5225], ["Si", 0.8323, 0.4993, 0.5228], ["Si", 0.0013, 0.8334, 0.5235], ["Si", 0.9998, 0.3334, 0.5222], ["C", 0.1667, 0.5, 0.5094], ["C", 0.3333, 0.8333, 0.5094], ["C", 0.1667, 1.0, 0.5094], ["C", 0.3333, 0.3333, 0.5094], ["C", 0.5, 0.6667, 0.5094], ["C", 0.5, 0.1667, 0.5094], ["C", 0.6667, 0.5, 0.5094], ["C", 0.8333, 0.8333, 0.5094], ["C", 0.6667, 1.0, 0.5094], ["C", 0.8333, 0.3333, 0.5094], ["C", 0.0, 0.6667, 0.5094], ["C", 0.0, 0.1667, 0.5094], ["Si", 0.1667, 0.5, 0.4697], ["Si", 0.3333, 0.8333, 0.4697], ["Si", 0.1667, 1.0, 0.4697], ["Si", 0.3333, 0.3333, 0.4697], ["Si", 0.5, 0.6667, 0.4697], ["Si", 0.5, 0.1667, 0.4697], ["Si", 0.6667, 0.5, 0.4697], ["Si", 0.8333, 0.8333, 0.4697], ["Si", 0.6667, 1.0, 0.4697], ["Si", 0.8333, 0.3333, 0.4697], ["Si", 0.0, 0.6667, 0.4697], ["Si", 0.0, 0.1667, 0.4697], ["C", 0.1667, 0.6667, 0.4564], ["C", 0.3333, 0.0, 0.4564], ["C", 0.1667, 0.1667, 0.4564], ["C", 0.3333, 0.5, 0.4564], ["C", 0.5, 0.8333, 0.4564], ["C", 0.5, 0.3333, 0.4564], ["C", 0.6667, 0.6667, 0.4564], ["C", 0.8333, 0.0, 0.4564], ["C", 0.6667, 0.1667, 0.4564], ["C", 0.8333, 0.5, 0.4564], ["C", 0.0, 0.8333, 0.4564], ["C", 0.0, 0.3333, 0.4564], ["Si", 0.1667, 0.6667, 0.4168], ["Si", 0.3333, 0.0, 0.4168], ["Si", 0.1667, 0.1667, 0.4168], ["Si", 0.3333, 0.5, 0.4168], ["Si", 0.5, 0.8333, 0.4168], ["Si", 0.5, 0.3333, 0.4168], ["Si", 0.6667, 0.6667, 0.4168], ["Si", 0.8333, 0.0, 0.4168], ["Si", 0.6667, 0.1667, 0.4168], ["Si", 0.8333, 0.5, 0.4168], ["Si", 0.0, 0.8333, 0.4168], ["Si", 0.0, 0.3333, 0.4168], ["C", 1.0, 0.5, 0.4037], ["C", 0.1667, 0.8333, 0.4037], ["C", 0.0, 0.0, 0.4037], ["C", 0.1667, 0.3333, 0.4037], ["C", 0.3333, 0.6667, 0.4037], ["C", 0.3333, 0.1667, 0.4037], ["C", 0.5, 0.5, 0.4037], ["C", 0.6667, 0.8333, 0.4037], ["C", 0.5, 1.0, 0.4037], ["C", 0.6667, 0.3333, 0.4037], ["C", 0.8333, 0.6667, 0.4037], ["C", 0.8333, 0.1667, 0.4037], ["Si", 1.0, 0.5, 0.3639], ["Si", 0.1667, 0.8333, 0.3639], ["Si", 0.0, 0.0, 0.3639], ["Si", 0.1667, 0.3333, 0.3639], ["Si", 0.3333, 0.6667, 0.3639], ["Si", 0.3333, 0.1667, 0.3639], ["Si", 0.5, 0.5, 0.3639], ["Si", 0.6667, 0.8333, 0.3639], ["Si", 0.5, 1.0, 0.3639], ["Si", 0.6667, 0.3333, 0.3639], ["Si", 0.8333, 0.6667, 0.3639], ["Si", 0.8333, 0.1667, 0.3639], ["C", 0.1667, 0.6667, 0.3507], ["C", 0.3333, 0.0, 0.3507], ["C", 0.1667, 0.1667, 0.3507], ["C", 0.3333, 0.5, 0.3507], ["C", 0.5, 0.8333, 0.3507], ["C", 0.5, 0.3333, 0.3507], ["C", 0.6667, 0.6667, 0.3507], ["C", 0.8333, 0.0, 0.3507], ["C", 0.6667, 0.1667, 0.3507], ["C", 0.8333, 0.5, 0.3507], ["C", 0.0, 0.8333, 0.3507], ["C", 0.0, 0.3333, 0.3507], ["H", 0.1667, 0.6667, 0.3282], ["H", 0.3333, 0.0, 0.3282], ["H", 0.1667, 0.1667, 0.3282], ["H", 0.3333, 0.5, 0.3282], ["H", 0.5, 0.8333, 0.3282], ["H", 0.5, 0.3333, 0.3282], ["H", 0.6667, 0.6667, 0.3282], ["H", 0.8333, 0.0, 0.3282], ["H", 0.6667, 0.1667, 0.3282], ["H", 0.8333, 0.5, 0.3282], ["H", 0.0, 0.8333, 0.3282], ["H", 0.0, 0.3333, 0.3282], ["Si", 0.005, 0.5052, 0.0006], ["Si", 0.1657, 0.8284, 0.9996], ["Si", 1.0, 0.0029, 0.9998], ["Si", 0.1641, 0.3313, 0.0003], ["Si", 0.336, 0.6704, 0.0015], ["Si", 0.3331, 0.1648, 0.9996], ["Si", 0.4953, 0.4983, 0.0003], ["Si", 0.6638, 0.8327, 0.0007], ["Si", 0.5, 0.9969, 0.0002], ["Si", 0.6673, 0.3379, 0.0002], ["Si", 0.8328, 0.6633, 0.9993], ["Si", 0.8354, 0.1676, 0.9996], ["C", 0.1693, 0.6678, 0.0144], ["C", 0.3325, 0.9976, 0.0122], ["C", 0.1682, 0.1664, 0.0135], ["C", 0.33, 0.4993, 0.0129], ["C", 0.5012, 0.8342, 0.0156], ["C", 0.4985, 0.3328, 0.0131], ["C", 0.6664, 0.6655, 0.0122], ["C", 0.8318, 0.999, 0.0133], ["C", 0.6669, 0.1682, 0.0113], ["C", 0.8355, 0.5007, 0.0136], ["C", 0.9992, 0.8337, 0.0113], ["C", 0.9995, 0.3355, 0.0134], ["Si", 0.1674, 0.6669, 0.0533], ["Si", 0.3329, 0.9989, 0.0524], ["Si", 0.1671, 0.1666, 0.0528], ["Si", 0.332, 0.4995, 0.0528], ["Si", 0.5001, 0.8336, 0.0538], ["Si", 0.4994, 0.3331, 0.0527], ["Si", 0.6668, 0.6665, 0.0525], ["Si", 0.8328, 0.9996, 0.0528], ["Si", 0.667, 0.1669, 0.0523], ["Si", 0.8338, 0.5, 0.0529], ["Si", 0.9997, 0.8336, 0.0522], ["Si", 0.9998, 0.334, 0.0528], ["C", 0.1667, 0.5, 0.066], ["C", 0.3333, 0.8333, 0.066], ["C", 0.1667, 1.0, 0.066], ["C", 0.3333, 0.3333, 0.066], ["C", 0.5, 0.6667, 0.066], ["C", 0.5, 0.1667, 0.066], ["C", 0.6667, 0.5, 0.066], ["C", 0.8333, 0.8333, 0.066], ["C", 0.6667, 1.0, 0.066], ["C", 0.8333, 0.3333, 0.066], ["C", 0.0, 0.6667, 0.066], ["C", 0.0, 0.1667, 0.066], ["Si", 0.1667, 0.5, 0.1057], ["Si", 0.3333, 0.8333, 0.1057], ["Si", 0.1667, 1.0, 0.1057], ["Si", 0.3333, 0.3333, 0.1057], ["Si", 0.5, 0.6667, 0.1057], ["Si", 0.5, 0.1667, 0.1057], ["Si", 0.6667, 0.5, 0.1057], ["Si", 0.8333, 0.8333, 0.1057], ["Si", 0.6667, 1.0, 0.1057], ["Si", 0.8333, 0.3333, 0.1057], ["Si", 0.0, 0.6667, 0.1057], ["Si", 0.0, 0.1667, 0.1057], ["C", 0.1667, 0.6667, 0.119], ["C", 0.3333, 0.0, 0.119], ["C", 0.1667, 0.1667, 0.119], ["C", 0.3333, 0.5, 0.119], ["C", 0.5, 0.8333, 0.119], ["C", 0.5, 0.3333, 0.119], ["C", 0.6667, 0.6667, 0.119], ["C", 0.8333, 0.0, 0.119], ["C", 0.6667, 0.1667, 0.119], ["C", 0.8333, 0.5, 0.119], ["C", 0.0, 0.8333, 0.119], ["C", 0.0, 0.3333, 0.119], ["Si", 0.1667, 0.6667, 0.1586], ["Si", 0.3333, 0.0, 0.1586], ["Si", 0.1667, 0.1667, 0.1586], ["Si", 0.3333, 0.5, 0.1586], ["Si", 0.5, 0.8333, 0.1586], ["Si", 0.5, 0.3333, 0.1586], ["Si", 0.6667, 0.6667, 0.1586], ["Si", 0.8333, 0.0, 0.1586], ["Si", 0.6667, 0.1667, 0.1586], ["Si", 0.8333, 0.5, 0.1586], ["Si", 0.0, 0.8333, 0.1586], ["Si", 0.0, 0.3333, 0.1586], ["C", 1.0, 0.5, 0.1717], ["C", 0.1667, 0.8333, 0.1717], ["C", 0.0, 0.0, 0.1717], ["C", 0.1667, 0.3333, 0.1717], ["C", 0.3333, 0.6667, 0.1717], ["C", 0.3333, 0.1667, 0.1717], ["C", 0.5, 0.5, 0.1717], ["C", 0.6667, 0.8333, 0.1717], ["C", 0.5, 1.0, 0.1717], ["C", 0.6667, 0.3333, 0.1717], ["C", 0.8333, 0.6667, 0.1717], ["C", 0.8333, 0.1667, 0.1717], ["Si", 1.0, 0.5, 0.2115], ["Si", 0.1667, 0.8333, 0.2115], ["Si", 0.0, 0.0, 0.2115], ["Si", 0.1667, 0.3333, 0.2115], ["Si", 0.3333, 0.6667, 0.2115], ["Si", 0.3333, 0.1667, 0.2115], ["Si", 0.5, 0.5, 0.2115], ["Si", 0.6667, 0.8333, 0.2115], ["Si", 0.5, 1.0, 0.2115], ["Si", 0.6667, 0.3333, 0.2115], ["Si", 0.8333, 0.6667, 0.2115], ["Si", 0.8333, 0.1667, 0.2115], ["C", 0.1667, 0.6667, 0.2247], ["C", 0.3333, 0.0, 0.2247], ["C", 0.1667, 0.1667, 0.2247], ["C", 0.3333, 0.5, 0.2247], ["C", 0.5, 0.8333, 0.2247], ["C", 0.5, 0.3333, 0.2247], ["C", 0.6667, 0.6667, 0.2247], ["C", 0.8333, 0.0, 0.2247], ["C", 0.6667, 0.1667, 0.2247], ["C", 0.8333, 0.5, 0.2247], ["C", 0.0, 0.8333, 0.2247], ["C", 0.0, 0.3333, 0.2247], ["H", 0.1667, 0.6667, 0.2472], ["H", 0.3333, 0.0, 0.2472], ["H", 0.1667, 0.1667, 0.2472], ["H", 0.3333, 0.5, 0.2472], ["H", 0.5, 0.8333, 0.2472], ["H", 0.5, 0.3333, 0.2472], ["H", 0.6667, 0.6667, 0.2472], ["H", 0.8333, 0.0, 0.2472], ["H", 0.6667, 0.1667, 0.2472], ["H", 0.8333, 0.5, 0.2472], ["H", 0.0, 0.8333, 0.2472], ["H", 0.0, 0.3333, 0.2472], ["O", 0.1489, 0.6111, 0.6438], ["O", 0.9251, 0.8087, 0.7803], ["O", 0.9185, 0.8009, 0.6747], ["O", 0.3662, 0.7054, 0.9673], ["B", 0.0972, 0.6674, 0.9519], ["O", 0.65, 0.3028, 0.6095], ["O", 0.8207, 0.4673, 0.9201], ["O", 0.5721, 0.4359, 0.7895], ["O", 0.5316, 0.0518, 0.7111], ["O", 0.8494, 0.723, 0.8671], ["O", 0.5053, 0.9641, 0.9662], ["B", 0.3973, 0.9861, 0.7225], ["B", 0.0404, 0.8604, 0.7625], ["O", 0.4739, 0.7825, 0.9016], ["B", 0.1287, 0.0959, 0.6662], ["O", 0.0867, 0.1758, 0.6505], ["B", 0.3288, 0.1456, 0.9374], ["B", 0.9467, 0.2374, 0.7142], ["O", 0.3835, 0.9913, 0.7514], ["B", 0.0011, 0.1693, 0.9629], ["O", 0.4075, 0.2463, 0.7593], ["B", 0.5309, 0.5506, 0.6382], ["O", 0.1123, 0.3051, 0.8158], ["O", 0.8631, 0.2634, 0.7934], ["B", 0.5042, 0.1148, 0.9098], ["O", 0.8604, 0.1, 0.8339], ["O", 0.2048, 0.1488, 0.8268], ["O", 0.3745, 0.6537, 0.6964], ["O", 0.1632, 0.2957, 0.8919], ["O", 0.0634, 0.4334, 0.9092], ["O", 0.4503, 0.5817, 0.6561], ["O", 0.4901, 0.5185, 0.6105], ["O", 0.013, 0.0391, 0.6091], ["O", 0.3185, 0.0303, 0.8499], ["O", 0.0003, 0.0389, 0.9658], ["O", 0.2857, 0.553, 0.885], ["O", 0.7075, 0.1351, 0.7556], ["B", 0.3975, 0.6349, 0.9027], ["B", 0.497, 0.4086, 0.8632], ["Si", 0.737, 0.4991, 0.9454], ["O", 0.5011, 0.3618, 0.8365], ["B", 0.7804, 0.1367, 0.779], ["O", 0.2758, 0.9086, 0.7068], ["O", 0.32, 0.3442, 0.7934], ["B", 0.1701, 0.425, 0.8953], ["O", 0.7225, 0.5774, 0.8273], ["O", 0.101, 0.857, 0.8726], ["O", 0.324, 0.6861, 0.6085], ["O", 0.8864, 0.5934, 0.6521], ["B", 0.3437, 0.1281, 0.6376], ["B", 0.0538, 0.5581, 0.9045], ["O", 0.1303, 0.2986, 0.9663], ["O", 0.4733, 0.4922, 0.9669], ["O", 0.0334, 0.6728, 0.6923], ["O", 0.3742, 0.0643, 0.9229], ["B", 0.4995, 0.8316, 0.9638], ["B", 0.4821, 0.6482, 0.682], ["B", 0.9398, 0.9061, 0.6938], ["B", 0.8164, 0.9927, 0.8139], ["B", 0.2447, 0.9124, 0.8666], ["B", 0.4379, 0.8811, 0.8913], ["B", 0.1281, 0.3638, 0.7254], ["O", 0.7032, 0.1831, 0.6459], ["O", 0.5377, 0.0234, 0.8965], ["O", 0.6035, 0.5443, 0.8713], ["B", 0.5082, 0.5325, 0.9396], ["O", 0.1537, 0.7991, 0.9656], ["O", 0.8153, 0.6564, 0.6098], ["O", 0.6221, 0.527, 0.9285], ["O", 0.3387, 0.1566, 0.9658], ["O", 0.8113, 0.1457, 0.7059], ["B", 0.0301, 0.4867, 0.6343], ["O", 0.9605, 0.3912, 0.8424], ["O", 0.6213, 0.7157, 0.692], ["O", 0.057, 0.0409, 0.6912], ["O", 0.0068, 0.5644, 0.878], ["O", 0.851, 0.1825, 0.6093], ["B", 0.9163, 0.8279, 0.8083], ["B", 0.6949, 0.8234, 0.7113], ["B", 0.5876, 0.1656, 0.628], ["O", 0.1808, 0.8017, 0.6108], ["O", 0.3115, 0.8421, 0.878], ["O", 0.0473, 0.3686, 0.7023], ["B", 0.2908, 0.0858, 0.8262], ["O", 0.767, 0.0078, 0.7883], ["B", 0.9853, 0.798, 0.8553], ["O", 0.8298, 0.6431, 0.9649], ["O", 0.3529, 0.0728, 0.8021], ["O", 0.0062, 0.8103, 0.8266], ["O", 0.0459, 0.7724, 0.7424], ["B", 0.5997, 0.459, 0.8174], ["O", 0.6262, 0.8257, 0.9666], ["O", 0.4739, 0.1547, 0.6451], ["O", 0.6504, 0.5502, 0.6479], ["O", 0.0275, 0.2317, 0.7376], ["O", 0.2386, 0.0758, 0.6581], ["O", 0.5282, 0.0308, 0.6098], ["B", 0.4331, 0.3427, 0.7805], ["Si", 0.9487, 0.2659, 0.822], ["B", 0.2188, 0.704, 0.6219], ["O", 0.63, 0.885, 0.7262], ["B", 0.9179, 0.4327, 0.8655], ["O", 0.7822, 0.3413, 0.8763], ["B", 0.9478, 0.69, 0.6737], ["O", 0.8711, 0.1691, 0.9657], ["O", 0.2087, 0.6584, 0.7292], ["B", 0.0838, 0.1742, 0.6221], ["Si", 0.3216, 0.0773, 0.7689], ["O", 0.4229, 0.5632, 0.9236], ["O", 0.3926, 0.3186, 0.881], ["O", 0.6007, 0.2596, 0.9114], ["O", 0.15, 0.3052, 0.6082], ["B", 0.2777, 0.276, 0.8982], ["B", 0.736, 0.354, 0.9022], ["O", 0.8268, 0.8733, 0.8194], ["B", 0.7818, 0.5961, 0.6361], ["O", 0.1049, 0.6691, 0.9235], ["B", 0.2851, 0.5984, 0.7186], ["O", 0.2694, 0.2142, 0.9236], ["O", 0.3112, 0.1532, 0.6103], ["Si", 0.6697, 0.0538, 0.7255], ["O", 0.99, 0.4963, 0.607], ["O", 0.8414, 0.8809, 0.7145], ["O", 0.9534, 0.3572, 0.647], ["O", 0.1481, 0.0026, 0.765], ["B", 0.8344, 0.242, 0.6345], ["O", 0.671, 0.359, 0.9662], ["B", 0.2116, 0.2627, 0.8117], ["O", 0.0262, 0.536, 0.9664], ["B", 0.7267, 0.6183, 0.8551], ["Si", 0.1415, 0.7557, 0.7179], ["O", 0.2628, 0.4702, 0.7313]]}, "definitions": "The barrier for holes is the channel's valence edge less the insulator's, and that for electrons is the insulator's conduction edge less the channel's. By our own rule, the glass's valence edge passes over one filled level for every 20 anions, which in oxides usually puts it 0.2 to 0.7 eV under the highest, and with nitrogen can put it further. Its conduction edge passes over up to as many empty levels that are spread over fewer than ten atoms.", "run_times": ["r²SCAN and HSE06 on the channel's crystal (8 atoms): 8 s on 16 vCPUs (Intel Xeon).", "melt, quench and vibrations of the glass with PET-MAD, 6 runs (130 atoms): 2,673 to 3,858 s each on 4 vCPUs (AMD EPYC).", "r²SCAN relaxation of the glass in the DFT code, 6 runs (130 atoms): 301 to 851 s each on 16 vCPUs (AMD EPYC).", "levels of the glass in the DFT code, once with HSE06 and twice with dielectric-dependent PBE0, 6 runs (130 atoms): 257 to 444 s each on 16 vCPUs (AMD EPYC).", "melt and quench of the insulator on the channel with PET-MAD, 10 runs (300 atoms): 633 to 1,899 s each on 16 vCPUs (AMD EPYC, Intel Xeon).", "r²SCAN relaxation of the stack in the DFT code, 10 runs (396 atoms): 309 to 630 s each on 16 vCPUs (Intel Xeon)."]}